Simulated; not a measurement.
{"formula": "ZrRhPtCu", "space_group": "Pmmm", "property": "electric field gradients and quadrupole couplings", "method": {"name": "r²SCAN", "program": "dft", "known_error": "These runs use's own PAW data, which differ from the ground state's."}, "notes": ["The gradients are for atoms at rest. Vzz is the tensor's principal value of largest size. A coupling is the size of eQVzz/h, for the isotope's tabulated quadrupole moment Q (Stone, IAEA, INDC(NDS)-0833, 2021).", "Spin–orbit coupling is left out, which can move the gradients at and beside Pt. In our tests it moved some heavy elements' by next to nothing, and Bi's in Bi₂Se₃ by over half.", "We haven't compared a gradient at Pt with measurement, so the known error doesn't cover it."], "caution": "Some of these results are doubtful; see the notes after them.", "values": {"sites": {"Zr": {"Vzz_1e21_V_per_m2": 2.34, "asymmetry": 0.58, "isotope": "91Zr", "quadrupole_coupling_size_MHz": 9.95, "highest_NQR_line_MHz": 2.82}, "Rh": {"Vzz_1e21_V_per_m2": -9.42, "asymmetry": 0.71}, "Pt": {"Vzz_1e21_V_per_m2": 19.1, "asymmetry": 0.53, "Vzz_axis": "along a"}, "Cu": {"Vzz_1e21_V_per_m2": -2.73, "asymmetry": 0.05, "isotope": "63Cu", "quadrupole_coupling_size_MHz": 14.5, "highest_NQR_line_MHz": 7.26}}}, "structure": {"cell": {"a": 3.694, "b": 3.959, "c": 4.146}, "sites": [["Zr", "1a", 0, 0, 0], ["Rh", "1f", 0.5, 0.5, 0], ["Pt", "1d", 0.5, 0, 0.5], ["Cu", "1g", 0, 0.5, 0.5]], "relaxed_in": "r²SCAN", "starting_structure": "a calculated one from the Alexandria database"}, "ground_state": {"method": "r²SCAN", "program": "dft", "energy_above_hull_meV_per_atom": 0, "magnetic_order": "none"}, "notes_on_the_results": {"notes": ["By Löwdin's projections in the DFT code, Pt's d orbitals hold 9.00 electrons, and dxy + dx²−y² − (dxz + dyz)/2 − dz² is 0.00, with z along the axis of Vzz. These counts move charge from anions to cations, so they compare only between sites with like neighbours, and to about 0.03 electron. A positive imbalance makes Vzz more positive, but uneven p orbitals, which aren't counted, often outweigh it.", "The gradient at Pt is what is left of large parts that cancel.", "At Zr, Rh and Cu, a coarser mesh of k-points may change the gradient by up to a quarter, or by 0.04 × 10²¹ V/m² where it is small."]}, "run_times": {"this_property": ["r²SCAN single point with electric field gradients (4 atoms, 15,960 k-points): 3.7 min on 4 vCPUs (Intel Xeon).", "r²SCAN single point with electric field gradients on a coarser k-mesh as a check (4 atoms, 6,300 k-points): 61 s on 4 vCPUs (Intel Xeon).", "r²SCAN single point (4 atoms, 3,432 k-points): 36 s on 4 vCPUs (AMD EPYC).", "Together these used 21 vCPU-minutes."]}}